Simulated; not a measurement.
{"formula": "BaSrCu2O4", "space_group": "Amm2", "property": "orbital make-up of the electronic states", "method": {"name": "r²SCAN+U (U = 3 eV on Cu), with Löwdin's projections of the states", "program": "our DFT code", "known_error": "In our tests on eleven compounds of Cr to Ni, VASP's U, which acts on other orbitals than our DFT code's, gave the d states 1 to 9 points more of the valence edge, in one made the lowest empty state another band's, and moved the d states' centre up by up to 0.4 eV and the anion's p down by up to 0.6 in the five where those were compared, while another choice of orbitals often changes a share by 10 to 60% of itself."}, "notes": ["Our DFT code projects the states on free atoms' orbitals, made orthogonal by Löwdin's method, and our own script averages over energy, so counts and shares are approximate.", "A shell's centre is the mean energy of the middle 80% of its filled states, over all its element's atoms, and its marks are the means around their 10% and 90% points. Its count includes its share of the bonds, so a formally empty shell has one too.", "What a shell has below the lowest energy that is counted, as in the 2s bands of N, O and F, is left out, so its count can be short.", "Energies are from the valence-band top, and states are counted down to −12 eV, or −17 for Ba 5p. A shell may have gaps between its marks, so its centre is a mean and needn't be a level. Weight in a distant band can pull a mark far out, and the centre too.", "The U lowers the filled states of the shell that it acts on and raises the empty ones, so these figures depend on its size.", "The shares of the highest filled and the lowest empty state are means over any states that are degenerate with them. Those within 0.3 eV can differ, since a flatter band nearby can outweigh that state.", "The rest of the states lies in shells that aren't named, such as most elements' outer s, or in no orbital, as between the atoms. Most metals' empty p shells aren't projected on, so their neighbours' counts and shares take in part of that weight.", "The empty d shells of Ba and Sr are projected on for the shares, and not for the counts.", "The d shells of Ba and Sr are wide enough to take in part of the neighbours' states, so their weight in the filled states can be too high.", "These states are calculated without spin–orbit coupling, which would split Ba 5p.", "The remaining notes are on the crystal's structure and ground state.", "In our tests on ten oxides and oxychlorides of divalent Cu, the gap in r²SCAN with a U missed measured ones by 0.4 eV on average, and was from 1.0 too narrow to 0.4 too wide.", "r²SCAN+U can choose the wrong magnetic order, or give one to a crystal that really has none."], "caution": "The crystal's structure or ground state is in some doubt; see the notes after the results.", "structure": {"cell": {"a": 3.974, "b": 3.771, "c": 16.493}, "sites": [["Ba", "2a", 0, 0, 0], ["Sr", "2b", 0.5, 0, 0.3329], ["Cu", "2a", 0, 0, 0.7291], ["Cu", "2b", 0.5, 0, 0.6072], ["O", "2a", 0, 0, 0.6152], ["O", "2a", 0, 0, 0.8433], ["O", "2b", 0.5, 0, 0.489], ["O", "2b", 0.5, 0, 0.7234]], "relaxed_in": "r²SCAN+U (U = 3 eV on Cu)", "starting_structure": "a calculated one from the Open Quantum Materials Database"}, "values": {"filled_shells": {"Ba 5p": {"electrons_per_atom": 5.8, "centre_eV": -10.99, "lower_mark_eV": -11.4, "upper_mark_eV": -9.3}, "Cu 3d": {"electrons_per_atom": 9.3, "centre_eV": -3.92, "lower_mark_eV": -5.6, "upper_mark_eV": -1.8}, "O 2p": {"electrons_per_atom": 5.3, "centre_eV": -2.46, "lower_mark_eV": -5.4, "upper_mark_eV": -0.9}}, "shares_within_0.3_eV_of_the_valence_band_top_percent": {"O 2p": 68, "Cu 3d": 24, "Ba 5d": 1, "Sr 4d": 1, "the rest": 5}, "shares_within_0.3_eV_of_the_conduction_band_bottom_percent": {"Cu 3d": 55, "O 2p": 36, "Sr 4d": 2, "Ba 5d": 1, "the rest": 7}, "shares_of_the_highest_filled_state_percent": {"O 2p": 71, "Cu 3d": 23, "Ba 5d": 1, "Sr 4d": 1, "the rest": 4}, "shares_of_the_lowest_empty_state_percent": {"Cu 3d": 59, "O 2p": 32, "Sr 4d": 1, "Ba 5d": 1, "the rest": 7}}, "ground_state": {"method": "r²SCAN+U", "program": "our DFT code", "energy_above_hull_meV_per_atom": 21, "magnetic_order": "antiferromagnetic"}, "notes_on_the_results": {"notes": ["The highest energy at which Ba 5p holds most of the states is −10.51 eV, and the next band begins 3.90 eV above that.", "The remaining notes are on the crystal's structure and ground state.", "The electrons with a U may settle in several states, and this is the lowest that a search found in this cell."]}, "run_times": {"this_property": ["Our DFT code, r²SCAN+U single point with density of states, 2 runs (16 atoms, 75 k-points, 847-point k-mesh for the density of states, spin-polarised): 1.9 to 2.4 min each on 16 vCPUs (AMD EPYC).", "Of these, the runs added for the analysis of the shells (methods run: r²SCAN+U) used 39 vCPU-minutes.", "Of these, the runs added for the analysis of the band edges (methods run: r²SCAN+U) used 31 vCPU-minutes.", "A calculation may also rest on runs that weren't added for it."]}}